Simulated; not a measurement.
{"formula": "C11H15BO3", "space_group": "P-1", "property": "spin–orbit splittings at the band edges", "method": {"name": "r²SCAN with spin–orbit coupling", "program": "dft", "known_error": "In our tests on 11 semiconductors with no atom heavier than tellurium, r²SCAN's split-off energies were typically 5% under the measured ones (in Carrier and Wei, arXiv:cond-mat/0403409), while its gaps are usually too narrow, and its spin splittings have had only one test against measurement (Sakano et al., arXiv:1205.3005)."}, "notes": ["The bands, and so the gap, were made self-consistent with spin–orbit coupling, with no atom moved.", "The crystal has an inversion, which with time reversal keeps every level twofold, so no band's spins are split.", "Coordinates of k are in the reciprocal axes of the conventional cell.", "The remaining notes are on the crystal's structure and ground state.", "In a crystal of molecules, the gap in r²SCAN+rVV10 was typically 35 to 45% narrower than by G₀W₀ in our tests."], "structure": {"cell": {"a": 7.617, "b": 8.328, "c": 8.529, "alpha": 78.83, "beta": 69.42, "gamma": 79.79}, "sites": [["C", "2i", 0.0403, 0.3003, 0.1754], ["C", "2i", 0.078, 0.4515, 0.2249], ["C", "2i", 0.0785, 0.7409, 0.3356], ["C", "2i", 0.0912, 0.4467, 0.717], ["C", "2i", 0.095, 0.2991, 0.6597], ["C", "2i", 0.1719, 0.7055, 0.7362], ["C", "2i", 0.2479, 0.4935, 0.2215], ["C", "2i", 0.2474, 0.6399, 0.2778], ["C", "2i", 0.2533, 0.5241, 0.7225], ["C", "2i", 0.2567, 0.7985, 0.8227], ["C", "2i", 0.3074, 0.0981, 0.0959], ["H", "2i", 0.0737, 0.3119, 0.0376], ["H", "2i", 0.0809, 0.8553, 0.3776], ["H", "2i", 0.1873, 0.7693, 0.6079], ["H", "2i", 0.1775, 0.9208, 0.8378], ["H", "2i", 0.2091, 0.1154, 0.4064], ["H", "2i", 0.2711, 0.0765, -0.0108], ["H", "2i", 0.2504, 0.7337, 0.9487], ["H", "2i", 0.2939, 0.467, 0.8342], ["H", "2i", 0.3777, 0.6749, 0.2783], ["H", "2i", 0.3792, 0.4135, 0.1781], ["H", "2i", 0.3729, -0.0163, 0.1492], ["H", "2i", 0.38, 0.5095, 0.6125], ["H", "2i", 0.4077, 0.1898, 0.0505], ["H", "2i", 0.4034, 0.8158, 0.7491], ["H", "2i", 0.4694, 0.9128, 0.4032], ["B", "2i", 0.28, 0.1813, 0.5894], ["O", "2i", 0.142, 0.1496, 0.227], ["O", "2i", 0.2958, 0.0817, 0.4725], ["O", "2i", 0.4286, 0.1716, 0.6455]], "relaxed_in": "r²SCAN+rVV10", "starting_structure": "a measured one from the Crystallography Open Database"}, "values": {"r²SCAN_gap_without_the_coupling_eV": 3.67, "r²SCAN_gap_with_the_coupling_eV": 3.67, "valence_top_at": "zone-boundary point k = (0.5, 0.5, 0)", "conduction_bottom_at": "zone-boundary point k = (0, 0.5, 0)", "valence_spin_splitting_meV": 0, "valence_spin_splitting_coefficient_α_eV_Å": 0, "conduction_spin_splitting_meV": 0, "conduction_spin_splitting_coefficient_α_eV_Å": 0}, "ground_state": {"method": "r²SCAN+rVV10", "program": "dft", "energy_above_hull_meV_per_atom": 150, "magnetic_order": "none"}, "notes_on_the_results": {"notes": ["Without the coupling, neither edge is a threefold level that lies clear of the other bands, so no split-off energy is given.", "The remaining notes are on the crystal's structure and ground state.", "Its volume ends 9% smaller than in the measured structure from which it began. The calculation leaves out thermal and zero-point expansion."]}, "run_times": {"this_property": ["r²SCAN single point, 2 runs (60 atoms): 6 s (3×3×3 k-mesh) and 12 s (80 k-points) on 16 vCPUs (AMD EPYC).", "r²SCAN single point with band energies, 2 runs (60 atoms, 3×3×3 k-mesh): 13 s (bands at 37 k-points) and 19 s (bands at 107 k-points) on 16 vCPUs (AMD EPYC).", "r²SCAN+SOC single point with band energies (60 atoms, 3×3×3 k-mesh, with a search for the band edges over many further k-points): 19 s on 16 vCPUs (AMD EPYC).", "Together these used 18 vCPU-minutes."]}}